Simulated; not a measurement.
{"formula": "K3Sc3NpS8", "space_group": "R-3m", "property": "electric field gradients and quadrupole couplings", "method": {"name": "r²SCAN+rVV10", "program": "dft", "known_error": "In our tests on 74 crystals, none a known magnet or with a U, 83 quadrupole couplings lay typically 10% from the measured ones, but small ones can be far off, and in four salts with nearly degenerate d orbitals Fe's Mössbauer splittings were mostly 1.6 to 3 times too large."}, "notes": ["The gradients are for atoms at rest. Vzz is the tensor's principal value of largest size. A coupling is the size of eQVzz/h, for the isotope's tabulated quadrupole moment Q (Stone, IAEA, INDC(NDS)-0833, 2021). A site's number counts its element's sites in the structure's order.", "Spin–orbit coupling is left out, which can move the gradients at and beside Np. In our tests it moved some heavy elements' by next to nothing, and Bi's in Bi₂Se₃ by over half.", "The gradients are those of the magnetic state, whose order, uneven filling of the orbitals or slight distortion can give a site a gradient or an asymmetry that the structure's symmetry forbids. Where it makes a site's atoms differ, the largest is given. An NQR line leaves out the hyperfine field of that order, which would split it.", "The remaining notes are on the crystal's structure and ground state.", "A partly filled 5f shell has several states in r²SCAN, and a calculation can end in one that is up to 0.1 eV per atom above the lowest, with another gap and another ranking of the magnetic orders.", "The ground state's moments on neptunium are the spins alone, without the orbital moments that spin–orbit coupling brings. The real moments on neptunium, and their order, may be quite different, or they may vanish.", "r²SCAN puts the filled 5f levels of neptunium too high and the empty ones too low, so the real gap may be much wider than r²SCAN's.", "r²SCAN+rVV10 can choose the wrong magnetic order, or give one to a crystal that really has none."], "values": {"sites": {"K": {"Vzz_1e21_V_per_m2": -2.22, "asymmetry": 0.62, "isotope": "39K", "quadrupole_coupling_size_MHz": 3.24, "highest_NQR_line_MHz": 1.72}, "Sc": {"Vzz_1e21_V_per_m2": 0.43, "asymmetry": 0.74, "Vzz_axis": "at 64° to its shortest bond (to S)", "isotope": "45Sc", "quadrupole_coupling_size_MHz": 2.28, "highest_NQR_line_MHz": 0.461}, "Np": {"Vzz_1e21_V_per_m2": null}, "S1": {"Vzz_1e21_V_per_m2": -0.46, "asymmetry": 0.0, "isotope": "33S", "quadrupole_coupling_size_MHz": 0.778, "highest_NQR_line_MHz": 0.389}, "S2": {"Vzz_1e21_V_per_m2": -1.85, "asymmetry": 0.63, "isotope": "33S", "quadrupole_coupling_size_MHz": 3.1, "highest_NQR_line_MHz": 1.65}}}, "structure": {"cell": {"a": 7.63, "c": 22.021}, "sites": [["K", "9d", 0.5, 0, 0.5], ["Sc", "9e", 0.5, 0, 0], ["Np", "3a", 0, 0, 0], ["S", "6c", 0, 0, 0.2694], ["S", "18h", 0.1617, 0.8383, 0.6011]], "relaxed_in": "r²SCAN+rVV10", "starting_structure": "a calculated one from the Alexandria database"}, "ground_state": {"method": "r²SCAN+rVV10", "program": "dft", "energy_above_hull_meV_per_atom": 23, "magnetic_order": "antiferromagnetic"}, "notes_on_the_results": {"notes": ["In 10²¹ V/m², Vzz comes out as −0.97 (asymmetry 0.15) at Np. That isn't given as a value, since the f shell may be partly filled, and this calculation can't be relied on for which of its orbitals are filled."]}, "run_times": {"this_property": ["r²SCAN+rVV10 single point with electric field gradients (30 atoms, 64 k-points, spin-polarised): 1.9 min on 16 vCPUs (Intel Xeon)."]}}